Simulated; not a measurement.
{"formula": "Sc5Mg2Rh2Cu", "space_group": "P4/mbm", "property": "orbital make-up of the electronic states", "method": {"name": "r²SCAN, with Löwdin's projections of the states", "program": "our DFT code", "known_error": "In our tests on 61 crystals, our DFT code and VASP agreed within 0.05 eV on a centre and 1 point on a share nine times in ten, but another choice of orbitals often changes a share by 10 to 60% of itself, and typically moves a centre by 0.1 eV, or by 0.3 for an early metal's d and 0.7 for a metal's p."}, "notes": ["Our DFT code projects the states on free atoms' orbitals, made orthogonal by Löwdin's method, and our own script averages over energy, so counts and shares are approximate.", "A shell's centre is the mean energy of the middle 80% of its filled states, over all its element's atoms, and its marks are the means around their 10% and 90% points. Its count includes its share of the bonds, so a formally empty shell has one too.", "Energies are from the Fermi level, and states are counted down to −12 eV, or −17 for Sc 3d. A shell may have gaps between its marks, so its centre is a mean and needn't be a level. Weight in a distant band can pull a mark far out, and the centre too.", "Densities of states are of both spins, and are converged to about 5%, except beside narrow peaks and in dips. Those at the Fermi level are averaged over about 0.1 eV, so beside a steep edge they take in its tail.", "The rest of the states lies in shells that aren't named, such as most elements' outer s, or in no orbital, as between the atoms. Most metals' empty p shells aren't projected on, so their neighbours' counts and shares take in part of that weight.", "The d shell of Sc is wide enough to take in part of the neighbours' states, so its weight in the filled states and at the Fermi level can be too high."], "values": {"filled_shells": {"Sc 3d": {"electrons_per_atom": 1.9, "centre_eV": -1.75, "lower_mark_eV": -3.6, "upper_mark_eV": -0.2}, "Rh 4d": {"electrons_per_atom": 8.5, "centre_eV": -2.84, "lower_mark_eV": -3.7, "upper_mark_eV": -1.8}, "Cu 3d": {"electrons_per_atom": 9.7, "centre_eV": -3.31, "lower_mark_eV": -3.6, "upper_mark_eV": -2.8}}, "states_at_the_fermi_level_per_eV_per_atom": 0.78, "mean_states_per_eV_per_atom_in_ranges_from_the_fermi_level": {"−1.5 to 0 eV": 0.61, "−0.3 to 0 eV": 0.89, "0 to 0.3 eV": 0.77, "0 to 1.5 eV": 0.81}, "shares_at_the_fermi_level_percent": {"Sc 3d": 64, "Rh 4d": 7, "Cu 3d": 1, "the rest": 29}, "states_at_the_fermi_level_per_eV_per_atom_of_its_element": {"Sc 3d": 0.99, "Rh 4d": 0.25, "Cu 3d": 0.093}}, "structure": {"cell": {"a": 11.027, "c": 3.346}, "sites": [["Sc", "2c", 0, 0.5, 0.5], ["Sc", "8j", 0.067, 0.1975, 0.5], ["Mg", "4g", 0.1768, 0.6768, 0], ["Rh", "4g", 0.3678, 0.8678, 0], ["Cu", "2a", 0, 0, 0]], "relaxed_in": "r²SCAN", "starting_structure": "a calculated one from the Alexandria database"}, "ground_state": {"method": "r²SCAN", "program": "our DFT code", "energy_above_hull_meV_per_atom": 54, "magnetic_order": "none"}, "notes_on_the_results": {"notes": ["Within 1.5 eV of the Fermi level the density of states, per eV and atom and averaged over about 0.1 eV, is highest (1.09) at +1.15 eV. It stays above half of that from −0.83 to +1.48 eV. Within 1.5 eV of the Fermi level it is lowest (0.46) at −1.00 eV."]}, "run_times": {"this_property": ["Our DFT code, r²SCAN single point with density of states (20 atoms, 176 k-points, 720-point k-mesh for the density of states): 85 s on 16 vCPUs (Intel Xeon)."]}}